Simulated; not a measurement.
{"formula": "Ag3VS4", "space_group": "Pmn2_1", "property": "elastic stiffness", "method": {"name": "r²SCAN, from the stresses under strains of about 1% with the atoms relaxed, at 0 K", "program": "dft", "known_error": "In our tests of r²SCAN on semiconductors and insulators without moments, the bulk modulus was typically 6% from the measured one (167 crystals), and the shear modulus 4%, mostly too high (57)."}, "notes": ["The constants are the independent ones, in Voigt's notation, with x along a and y in the plane of a and b.", "The first three moduli are a polycrystal's, as Hill's means of Reuss's and Voigt's bounds, and they give the sound speeds and the Debye temperature. The hydrostatic bulk modulus is a single crystal's, in the limit of zero pressure. The minimum conductivity is Cahill's estimate of what vibrations alone would carry in the same solid fully disordered, at high temperature, and isn't the crystal's.", "An elastically stable crystal can still have unstable vibrations.", "The remaining notes are on the crystal's structure and ground state.", "r²SCAN puts Cu's and Ag's filled d levels too high, so such a compound's gap is typically 0.6 to 1.1 eV too narrow, and can close."], "structure": {"cell": {"a": 7.736, "b": 6.824, "c": 6.692}, "sites": [["Ag", "2a", 0, 0.1507, 0], ["Ag", "4b", 0.2487, 0.3221, 0.4933], ["V", "2a", 0, 0.8218, 0.5137], ["S", "2a", 0, 0.1193, 0.626], ["S", "2a", 0, 0.8242, 0.1921], ["S", "4b", 0.2309, 0.6716, 0.6204]], "relaxed_in": "r²SCAN", "starting_structure": "a calculated one from the Alexandria database"}, "values": {"bulk_modulus_GPa": 57.7, "shear_modulus_GPa": 10.6, "young_modulus_GPa": 30.0, "poisson_ratio": 0.41, "elastically_stable": true, "elastic_constants_GPa": {"C11": 63.0, "C12": 46.8, "C13": 53.5, "C22": 66.4, "C23": 54.7, "C33": 99.4, "C44": 10.6, "C55": 10.6, "C66": 8.8}, "density_g_per_cm3": 4.73, "hydrostatic_bulk_modulus_GPa": 55.6, "bulk_modulus_bounds_GPa": [55.6, 59.9], "shear_modulus_bounds_GPa": [10.3, 10.9], "universal_anisotropy_index": 0.36, "bulk_over_shear_modulus": 5.43, "young_moduli_along_x_y_z_GPa": [25.9, 27.5, 46.9], "linear_compressibilities_along_x_y_z_per_TPa": [9.52, 7.83, 0.62], "longitudinal_sound_speed_km_per_s": 3.9, "transverse_sound_speed_km_per_s": 1.5, "mean_sound_speed_km_per_s": 1.7, "debye_temperature_K": 180, "minimum_lattice_thermal_conductivity_W_per_m_K": 0.49}, "ground_state": {"method": "r²SCAN", "program": "dft", "energy_above_hull_meV_per_atom": 0, "magnetic_order": "none"}, "run_times": {"this_property": ["r²SCAN relaxation in a fixed cell for the elastic constants, 7 runs (16 atoms, 150 k-points): from 35 s (4 steps) to 59 s (5 steps) on 16 vCPUs (AMD EPYC), summing to 6.1 min.", "r²SCAN single point for the elastic constants (16 atoms, 150 k-points): 29 s on 4 vCPUs (AMD EPYC).", "Together these used 1.7 vCPU-hours."]}}